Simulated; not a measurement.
{"formula": "Fe7Ti3O15", "space_group": "Cc", "property": "relaxed structure and formation energy", "method": {"name": "r²SCAN+U (U = 2.5 eV on Fe and 1.4 eV on Ti)", "program": "dft", "known_error": "On oxides and halides with a U in our tests, it missed measured formation enthalpies by 0.03 eV per atom and volumes by 1% on average. Its competing phases and elements may have used any of our builds. Put on one zero, their energies agreed within 0.13 meV per atom in nine of ten, but about one magnetic run in fifty ended in another state."}, "notes": ["A learned potential took the relaxation's first steps, and DFT finished it. No distortion of lower symmetry was looked for, except any that an order of spins or orbitals brings, so the crystal may be unstable against one.", "The hull is built from a list of measured and predicted phases of these elements, in the same method. Most of those were relaxed by a learned potential and then loosely by DFT, which in a few left the potential's cell as it was.", "The energies of the metals with a U, and of O₂, F₂ and Cl₂, each have a shift that is fitted to measured formation enthalpies.", "A label such as Fe1 counts that element's sites, in the structure's order.", "The formation energy is relative to Fe's fitted energy, Ti's fitted energy and O₂'s fitted energy.", "In our tests on oxides, the gap in r²SCAN with a U missed measured ones by 0.5 eV on average, and was about as often too wide as too narrow.", "r²SCAN+U can choose the wrong magnetic order, or give one to a crystal that really has none."], "caution": "Some of these results are doubtful; see the notes after them.", "structure": {"cell": {"a": 9.663, "b": 5.093, "c": 21.195, "beta": 94.5}, "sites": [["Fe", "4a", 0, 0.2354, 0], ["Fe", "4a", 0.0952, 0.2545, 0.4435], ["Fe", "4a", 0.1079, 0.2615, 0.3017], ["Fe", "4a", 0.1976, 0.239, 0.7427], ["Fe", "4a", 0.2008, 0.2495, 0.6005], ["Fe", "4a", 0.2974, 0.235, 0.9], ["Fe", "4a", 0.3989, 0.2498, 0.1991], ["Ti", "4a", 0.2948, 0.2453, 0.0378], ["Ti", "4a", 0.4003, 0.2661, 0.3421], ["Ti", "4a", 0.4938, 0.2408, 0.6447], ["O", "4a", 0.0228, 0.0894, 0.7856], ["O", "4a", 0.0544, 0.4365, 0.2184], ["O", "4a", 0.0769, 0.0789, 0.6596], ["O", "4a", 0.1178, 0.3978, 0.0887], ["O", "4a", 0.1567, 0.0649, 0.5212], ["O", "4a", 0.1762, 0.4047, 0.9658], ["O", "4a", 0.2223, 0.1239, 0.3827], ["O", "4a", 0.2534, 0.4472, 0.8163], ["O", "4a", 0.2822, 0.0986, 0.2624], ["O", "4a", 0.3192, 0.3729, 0.6808], ["O", "4a", 0.3496, 0.048, 0.1139], ["O", "4a", 0.3768, 0.4256, 0.5621], ["O", "4a", 0.4197, 0.1133, 0.9862], ["O", "4a", 0.4513, 0.4584, 0.4141], ["O", "4a", 0.4855, 0.0627, 0.8582]], "relaxed_in": "r²SCAN+U (U = 2.5 eV on Fe and 1.4 eV on Ti)", "before_relaxation": {"source": "a calculated one from the Materials Project", "space_group": "Cc", "cell": {"a": 9.745, "b": 5.155, "c": 21.484, "beta": 95.01}, "sites": [["Fe", "4a", 0, 0.2449, 0], ["Fe", "4a", 0.0915, 0.2512, 0.4402], ["Fe", "4a", 0.1075, 0.2491, 0.2999], ["Fe", "4a", 0.1903, 0.2483, 0.7397], ["Fe", "4a", 0.204, 0.2496, 0.5983], ["Fe", "4a", 0.2951, 0.251, 0.8966], ["Fe", "4a", 0.3932, 0.2482, 0.1973], ["Ti", "4a", 0.2937, 0.2455, 0.0356], ["Ti", "4a", 0.3985, 0.2537, 0.341], ["Ti", "4a", 0.4964, 0.2475, 0.643], ["O", "4a", 0.0184, 0.1008, 0.7838], ["O", "4a", 0.0526, 0.4301, 0.2162], ["O", "4a", 0.0791, 0.0774, 0.6573], ["O", "4a", 0.1152, 0.3993, 0.088], ["O", "4a", 0.1562, 0.0582, 0.5186], ["O", "4a", 0.1788, 0.4152, 0.9648], ["O", "4a", 0.2208, 0.1222, 0.3809], ["O", "4a", 0.2512, 0.4585, 0.8135], ["O", "4a", 0.2777, 0.0845, 0.2622], ["O", "4a", 0.3185, 0.3718, 0.6789], ["O", "4a", 0.3491, 0.0492, 0.1114], ["O", "4a", 0.3755, 0.4282, 0.5621], ["O", "4a", 0.4194, 0.1218, 0.9844], ["O", "4a", 0.4545, 0.4411, 0.4123], ["O", "4a", 0.4834, 0.073, 0.8571]]}}, "values": {"formation_energy_eV_per_atom": -2.207, "energy_above_hull_meV_per_atom": 30, "band_gap_eV": 0.87, "gap_is_direct": true, "least_direct_gap_eV": 0.87, "density_g_per_cm3": 4.95, "volume_Å3_per_atom": 10.4, "magnetic_order": "antiferromagnetic", "kind_of_order_is_decided_in_this_method": true, "net_moment_μB_per_formula_unit": 0.0, "dimensions_of_bonding": 3, "is_polar": true, "nearest_neighbours_Å": {"Ti–O": 1.82, "Fe–O": 1.93}, "neighbours": {"Fe1, Fe6 and Fe7": "6 O at 1.98 to 2.28 Å [FeO₆ octahedron, uneven bonds, angles 77 to 107°]", "Fe2, Fe3, Fe4 and Fe5": "6 O at 1.93 to 2.23 Å [FeO₆ octahedron, uneven bonds, angles 77 to 106°]", "Ti1, Ti2 and Ti3": "6 O at 1.82 to 2.23 Å [TiO₆ octahedron, uneven bonds, angles 76 to 104°]", "O1, O2, O3, O13 and O14": "1 Ti at 1.82 to 1.92 Å and 3 Fe at 1.99 to 2.26 Å", "O4": "2 Ti at 1.89 and 2.23 Å and 2 Fe at 1.98 and 2.28 Å", "O5, O6, O7, O8 and O10": "3 Fe at 1.93 to 2.17 Å and 1 Ti at 2.01 to 2.11 Å", "O9": "3 Fe (1 at 1.94, 1 at 1.98 and 1 at 2.11 Å) and 1 Ti at 2.14 Å", "O11": "2 Ti at 1.94 and 2.09 Å and 2 Fe at 2.09 and 2.10 Å", "O12": "2 Ti at 1.91 and 2.22 Å and 2 Fe at 2.02 and 2.14 Å", "O15": "1 Ti at 1.89 Å and 3 Fe (1 at 1.96, 1 at 2.23 and 1 at 2.26 Å)"}, "shortest_distances_of_other_pairs_Å": {"Fe–Ti": 2.89, "Fe–Fe": 2.95, "Ti–Ti": 3.78}, "lowest_mixture_of_other_formulas": [{"formula": "FeTiO3", "space_group": "P-1", "share_of_atoms": 0.6, "formation_energy_eV_per_atom": -2.592, "structure_is_from": "the Materials Project"}, {"formula": "Fe2O3", "space_group": "R-3c", "share_of_atoms": 0.4, "formation_energy_eV_per_atom": -1.703, "structure_is_from": "the Materials Project"}], "energy_above_that_mixture_meV_per_atom": 30}, "notes_on_the_results": {"notes": ["Through its 6 O, each Fe shares faces with 0 to 1 Fe and 0 to 1 Ti, edges with 0 to 3 Fe and 0 to 3 Ti, and corners with 3 to 9 Fe (Fe–O–Fe 115 to 131°) and 0 to 6 Ti. Through their 6 O, Ti1 and Ti3 each share a face with 1 Fe, edges with 3 Fe, and corners with 6 Fe and 3 Ti (Ti–O–Ti 136 to 140°). Through its 6 O, Ti2 shares a face with 1 Fe, edges with 3 Fe, and corners with 9 Fe.", "No other structure of this formula was found to lie lower.", "Occupations of the d shells' natural orbitals, out of 1 for each spin, with U = 2.5 eV on Fe and 1.4 eV on Ti: Fe1, majority 1.00 × 2, 0.99 × 2, 0.98 and minority 0.92, 0.15, 0.09, 0.05, 0.04; Fe2, majority 1.00 × 3, 0.99 × 2 and minority 0.25, 0.24, 0.14, 0.10, 0.09; Fe3, majority 1.00 × 3, 0.99 × 2 and minority 0.27, 0.26, 0.11, 0.09 × 2; Fe4, majority 1.00 × 3, 0.99 × 2 and minority 0.25 × 2, 0.11 × 2, 0.09. Other sites are left out.", "The electrons with a U may settle in several states, and this is the lowest that a search found in this cell.", "The band gap is direct, at a point near k = (0.12, 0.36, −0.42). Here k is in the reciprocal axes of the conventional cell."]}, "run_times": {"relaxation_and_ground_state": ["The learned potential PET-OMat, first guess at the structure, which DFT may not use (50 atoms): 9 s on 4 vCPUs (Intel Xeon).", "r²SCAN+U single point, 4 runs (50 atoms, spin-polarised): from 63 s (12 k-points, light settings) to 7.3 min (25 k-points) on 4 vCPUs (Intel Xeon), summing to 14 min.", "r²SCAN+U single point (50 atoms, 96 k-points, spin-polarised): 9 s on one H100 GPU.", "r²SCAN+U single point, 2 runs (50 atoms, 80 k-points, spin-polarised): 3.4 to 4.1 min each on 16 vCPUs (AMD EPYC).", "r²SCAN+U search for the lowest filling of the orbitals, with its SCF unconverged (50 atoms, 9 k-points, spin-polarised, light settings): 15 min on 4 vCPUs (Intel Xeon Platinum 8259CL).", "r²SCAN+U relaxation, 2 runs (50 atoms, 36 k-points, spin-polarised, 8 steps): 4.4 to 8.0 min each on 16 vCPUs.", "r²SCAN+U single point, 76 runs (light settings): from 24 s (50 atoms, 36 k-points) to 4.3 min (50 atoms, 36 k-points, spin-polarised) on 16 vCPUs, summing to 2.1 h.", "r²SCAN+U search for the lowest filling of the orbitals (50 atoms, 9 k-points, spin-polarised, light settings): 6.3 min on 4 vCPUs (Intel Xeon Platinum 8488C).", "r²SCAN+U single point with band energies, 2 runs (50 atoms, 80 k-points, spin-polarised): 3.6 min (bands at 70 k-points) and 4.5 min (bands at 154 k-points) on 16 vCPUs (AMD EPYC).", "Together these used 43 vCPU-hours and 9 s of an H100."]}}